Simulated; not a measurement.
{"material": "amorphous SiO₂/largely crystalline HfO₂ with an oxide layer of 75% Ag and 25% Ti", "family": "dipole layers between amorphous silica and largely crystalline hafnia", "design": {"dopant": "Ag", "codopant": "Ti", "share": 25}, "added_cations_1e14_per_cm2": {"Ag": 5.44, "Ti": 1.81}, "method": "Learned potentials made this structure. NEP89 quenched the two films, and PET-MAD relaxed them, and then, with every mass set to 25 u, melted the middle of the stack at 5000 K, held it at 3200 K for 4.5 ps, cooled it to 1400 K in 9 ps and then to 100 K, and relaxed it. r²SCAN at 500 eV (PAW, Γ point, dipole correction) then relaxed it for up to 12 steps, towards 0.12 eV/Å. Atoms tagged 0 stayed where the potentials put them, and those tagged 2 moved as one body. The undoped stacks' and crystalline oxides' values were calculated beforehand in the DFT code, with the same PAW files. A threshold shift is the vacuum step of a blank, which is the same stack with a layer of HfO₂, less this stack's.", "check_against_measurements": "This method missed its check: for six elements, differences between mean shifts were 0.32 V off, where 0.25 was allowed and predicting no change gives 0.44. That supports a large change's direction, and not its size. The other quantities are unchecked. No measured shift was compared for Ag. Measured with Ti alone, in other stacks: about +0.25 V for 1 nm of its oxide (Maeng et al., Applied Physics Letters 96, 082905, 2010).", "limits": "There is no silicon channel, gate metal or fixed charge, and the layer was put at the interface by hand. The potentials have no explicit long-range electrostatics. PET-MAD's energies favour large dipoles more than r²SCAN's do, so it probably exaggerates differences between layers. The slab's free faces can set its gap. The melt's height is fixed by an assumed volume for each oxide, which the added thickness mostly repeats.", "note": "This is one small glass. Its step scatters from glass to glass by 0.6 to 1.2 V, depending on the layer, so only the mean of many is a prediction. A state's shares are as the DFT code divides it among the atoms, and another division would give other shares.", "zero_of_the_shifts": "The blank only adds HfO₂ to HfO₂, which should shift nothing, yet its vacuum step lies 0.26 ± 0.05 V from that of the stack with no layer, for an unknown cause. So the zero of these shifts is unsure by about that much, and those from the blank were mostly more negative than the measured ones.", "threshold_shift_of_all_cells_V": {"mean": -0.882, "standard_error": 0.079, "cells": 122, "mean_from_the_stack_with_no_layer": -0.603}, "r2SCAN": {"vacuum_step_hafnia_less_silica_eV": -2.18, "slab_gap_eV": 2.385, "highest_filled_state_shares": {"O": 0.44, "Si": 0.03, "Hf": 0.0, "Ag": 0.53, "Ti": 0.0}, "lowest_empty_state_shares": {"O": 0.37, "Si": 0.04, "Hf": 0.03, "Ag": 0.38, "Ti": 0.19}, "threshold_shift_V": 0.609, "largest_force_left_eV_per_angstrom": 0.114, "dopants": {"Ag": {"effective_coordination_number": 2.51, "oxygen_bond_angstrom": 2.235, "share_of_its_oxygens_on_Si": 0.77, "share_of_its_oxygens_on_Hf": 0.31}, "Ti": {"effective_coordination_number": 4.03, "oxygen_bond_angstrom": 1.857, "share_of_its_oxygens_on_Si": 0.44, "share_of_its_oxygens_on_Hf": 0.56}}, "Si_O_Si_bridges": 42, "oxygens_on_one_Si": 12, "O_O_bonds": 0}, "structure_from_the_learned_potentials": {"cell_angstrom": [10.5, 10.5, 28.0], "elements": "O Si Si O O Si Si O O Si O O O O O O Si Si O O O O O Si O O O O O Si O O Si Si Si O O O O O Si O Si O O Si O Si O O O O O O Si Si Si O Si O Si O O O O O Si Si Si O O O O O O O Hf O O Hf Hf O Hf O Hf O O Hf O O O Hf O O Hf O Hf O O Hf O O O O Hf O O O Hf Hf O O O Hf O Hf O Hf O O O Hf O Hf O Hf O O O Hf O O Hf O O Hf O Hf O O O Hf O O Ag O O O Ti O Ag O Ag Ti O Ag Ag Ag O", "tags": "011101101001001000001100111100000101100011010011010001100011010011011000122121121211212112122221111211222212211222212111211221121211122122112122111111111111111", "positions_angstrom": [[3.617, 1.126, 7.156], [1.576, 1.176, 10.658], [7.482, 1.15, 11.509], [8.139, 0.786, 10.067], [2.63, 7.328, 5.329], [5.523, 5.973, 12.314], [5.275, 0.331, 15.516], [6.095, 4.151, 5.566], [8.223, 10.044, 15.43], [1.507, 3.139, 5.952], [9.418, 0.23, 5.783], [1.758, 8.28, 9.633], [2.141, 4.634, 5.713], [0.182, 6.115, 5.775], [6.214, 3.227, 9.997], [10.441, 2.784, 5.62], [6.279, 2.517, 5.757], [1.749, 6.162, 6.105], [7.219, 9.412, 6.635], [8.988, 1.961, 7.706], [1.983, 10.208, 11.324], [8.206, 0.307, 12.789], [2.459, 2.173, 5.055], [8.832, 9.543, 6.736], [6.674, 4.853, 12.15], [4.128, 8.78, 10.559], [8.24, 7.381, 10.505], [2.209, 7.587, 12.04], [9.32, 8.074, 6.34], [2.61, 7.685, 8.425], [4.846, 8.746, 6.096], [6.202, 2.205, 7.355], [6.778, 5.261, 6.557], [7.937, 0.768, 14.389], [9.443, 6.507, 6.711], [0.197, 1.153, 9.789], [7.964, 2.686, 11.785], [1.699, 2.822, 7.547], [9.465, 6.393, 8.343], [7.808, 2.2, 5.305], [0.883, 6.568, 12.191], [5.448, 6.565, 10.799], [3.26, 8.761, 5.873], [0.127, 6.2, 10.814], [5.09, 1.649, 5.04], [9.194, 1.832, 6.081], [2.784, 1.615, 9.638], [2.532, 8.737, 10.961], [9.324, 9.931, 8.234], [8.513, 4.742, 10.193], [3.969, 6.852, 8.739], [2.619, 8.9, 7.35], [6.53, 4.688, 8.057], [10.458, 7.434, 13.222], [7.349, 3.963, 10.977], [3.077, 2.262, 8.183], [6.088, 8.315, 7.002], [6.265, 6.781, 6.512], [9.187, 6.252, 9.964], [1.661, 2.115, 11.972], [3.602, 1.123, 5.525], [3.803, 1.005, 15.699], [8.343, 5.433, 6.212], [1.749, 6.509, 7.713], [8.865, 2.042, 14.641], [1.489, 5.248, 12.935], [5.746, 3.326, 8.434], [9.306, 0.885, 8.95], [5.008, 7.64, 9.717], [5.972, 8.356, 8.635], [3.092, 10.142, 5.022], [4.138, 3.494, 8.283], [9.782, 3.052, 18.261], [0.24, 8.0, 20.954], [0.288, 9.752, 22.909], [6.43, 7.968, 17.15], [1.654, 9.75, 21.434], [4.364, 5.96, 18.466], [4.151, 6.292, 15.632], [6.903, 2.743, 21.453], [0.052, 7.767, 18.869], [5.492, 0.998, 20.964], [7.736, 9.775, 17.374], [1.569, 2.72, 19.39], [9.495, 4.494, 22.545], [3.668, 8.333, 17.781], [8.347, 9.748, 22.974], [0.536, 4.448, 18.826], [8.914, 0.505, 18.238], [8.014, 4.493, 21.166], [9.679, 5.927, 18.391], [6.903, 6.244, 21.452], [3.09, 9.748, 22.968], [8.349, 6.247, 22.974], [1.654, 2.749, 21.431], [9.353, 7.262, 15.986], [5.329, 7.818, 18.848], [7.182, 4.624, 17.43], [5.175, 9.267, 15.138], [6.906, 9.745, 21.448], [1.736, 6.277, 15.335], [1.237, 7.889, 17.243], [5.533, 2.743, 22.925], [5.488, 4.493, 20.966], [1.653, 6.25, 21.434], [2.769, 8.0, 21.15], [2.024, 4.459, 17.409], [8.018, 7.995, 21.161], [9.493, 7.996, 22.544], [5.784, 4.446, 18.755], [6.745, 6.339, 19.31], [5.489, 7.989, 20.965], [8.348, 2.743, 22.978], [9.495, 0.997, 22.543], [5.534, 6.242, 22.925], [2.286, 9.824, 17.285], [0.238, 4.499, 20.953], [5.341, 1.126, 18.829], [6.339, 9.746, 19.212], [1.079, 9.749, 19.033], [0.29, 2.749, 22.91], [2.886, 2.588, 16.832], [4.531, 2.996, 17.907], [4.236, 4.497, 22.546], [5.532, 9.746, 22.915], [2.776, 6.411, 17.231], [1.567, 6.322, 19.304], [2.772, 0.998, 21.148], [6.595, 2.674, 19.394], [4.236, 7.996, 22.546], [4.228, 5.211, 12.937], [8.721, 8.289, 18.327], [0.13, 1.3, 18.766], [2.767, 4.502, 21.15], [0.289, 6.247, 22.911], [0.47, 7.803, 15.132], [0.242, 1.003, 20.952], [4.238, 0.996, 22.545], [1.531, 9.534, 15.372], [1.338, 1.248, 17.107], [8.02, 0.996, 21.158], [7.989, 6.484, 17.229], [3.091, 2.749, 22.961], [3.091, 6.25, 22.966], [1.938, 0.639, 13.875], [2.867, 3.558, 15.029], [6.309, 1.101, 14.504], [6.06, 0.53, 16.987], [2.859, 5.151, 14.193], [6.989, 6.281, 15.416], [8.531, 8.636, 12.153], [5.744, 7.266, 13.288], [4.113, 2.002, 12.078], [5.638, 7.334, 15.208], [5.922, 0.831, 11.589], [5.734, 9.339, 12.465], [8.383, 3.126, 16.422], [10.417, 2.5, 13.223], [3.55, 0.55, 18.352]]}, "structure_after_r2SCAN": {"cell_angstrom": [10.5, 10.5, 28.0], "elements": "O Si Si O O Si Si O O Si O O O O O O Si Si O O O O O Si O O O O O Si O O Si Si Si O O O O O Si O Si O O Si O Si O O O O O O Si Si Si O Si O Si O O O O O Si Si Si O O O O O O O Hf O O Hf Hf O Hf O Hf O O Hf O O O Hf O O Hf O Hf O O Hf O O O O Hf O O O Hf Hf O O O Hf O Hf O Hf O O O Hf O Hf O Hf O O O Hf O O Hf O O Hf O Hf O O O Hf O O Ag O O O Ti O Ag O Ag Ti O Ag Ag Ag O", "tags": "011101101001001000001100111100000101100011010011010001100011010011011000122121121211212112122221111211222212211222212111211221121211122122112122111111111111111", "positions_angstrom": [[3.617, 1.126, 7.156], [1.591, 1.178, 10.625], [7.481, 1.202, 11.449], [8.129, 0.824, 10.019], [2.63, 7.328, 5.329], [5.566, 6.01, 12.251], [5.357, 0.494, 15.378], [6.095, 4.151, 5.566], [8.306, 10.223, 15.326], [1.507, 3.139, 5.952], [9.418, 0.23, 5.783], [1.759, 8.281, 9.632], [2.141, 4.634, 5.713], [0.182, 6.115, 5.775], [6.207, 3.258, 10.004], [10.441, 2.784, 5.62], [6.279, 2.517, 5.757], [1.749, 6.162, 6.105], [7.219, 9.412, 6.635], [8.988, 1.961, 7.706], [1.98, 10.217, 11.311], [8.252, 0.379, 12.708], [2.459, 2.173, 5.055], [8.832, 9.543, 6.736], [6.723, 4.892, 12.15], [4.133, 8.776, 10.555], [8.266, 7.354, 10.521], [2.24, 7.587, 12.028], [9.32, 8.074, 6.34], [2.61, 7.685, 8.425], [4.846, 8.746, 6.096], [6.202, 2.205, 7.355], [6.778, 5.261, 6.557], [8.009, 0.922, 14.275], [9.443, 6.507, 6.711], [0.203, 1.144, 9.779], [7.974, 2.721, 11.757], [1.699, 2.822, 7.547], [9.465, 6.393, 8.343], [7.808, 2.2, 5.305], [0.894, 6.584, 12.152], [5.504, 6.552, 10.73], [3.26, 8.761, 5.873], [0.166, 6.188, 10.773], [5.09, 1.649, 5.04], [9.194, 1.832, 6.081], [2.807, 1.57, 9.61], [2.537, 8.749, 10.951], [9.324, 9.931, 8.234], [8.535, 4.741, 10.168], [3.969, 6.852, 8.739], [2.619, 8.9, 7.35], [6.53, 4.688, 8.057], [10.478, 7.493, 13.141], [7.361, 3.996, 10.96], [3.077, 2.262, 8.183], [6.088, 8.315, 7.002], [6.265, 6.781, 6.512], [9.213, 6.24, 9.953], [1.714, 2.196, 11.871], [3.602, 1.123, 5.525], [3.873, 1.138, 15.6], [8.343, 5.433, 6.212], [1.749, 6.509, 7.713], [8.945, 2.19, 14.51], [1.482, 5.26, 12.909], [5.746, 3.326, 8.434], [9.317, 0.89, 8.933], [5.007, 7.645, 9.701], [5.972, 8.356, 8.635], [3.092, 10.142, 5.022], [4.138, 3.494, 8.283], [9.913, 3.277, 18.066], [0.362, 8.236, 20.768], [0.41, 9.987, 22.723], [6.552, 8.183, 17.001], [1.776, 9.986, 21.248], [4.496, 6.198, 18.33], [4.291, 6.425, 15.532], [7.025, 2.979, 21.267], [0.2, 8.019, 18.679], [5.614, 1.234, 20.778], [7.851, 9.98, 17.265], [1.713, 2.944, 19.194], [9.617, 4.73, 22.359], [3.81, 8.584, 17.618], [8.469, 9.983, 22.788], [0.641, 4.673, 18.638], [9.014, 0.728, 18.114], [8.136, 4.729, 20.98], [9.823, 6.166, 18.222], [7.025, 6.48, 21.266], [3.212, 9.984, 22.783], [8.471, 6.483, 22.788], [1.776, 2.985, 21.246], [9.493, 7.556, 15.897], [5.452, 8.042, 18.675], [7.329, 4.848, 17.279], [5.254, 9.432, 14.988], [7.028, 9.981, 21.262], [1.876, 6.493, 15.192], [1.39, 8.123, 17.064], [5.655, 2.979, 22.739], [5.61, 4.729, 20.78], [1.775, 6.486, 21.248], [2.891, 8.236, 20.964], [2.16, 4.689, 17.266], [8.14, 8.231, 20.975], [9.615, 8.232, 22.358], [5.917, 4.672, 18.58], [6.884, 6.566, 19.14], [5.611, 8.225, 20.78], [8.47, 2.979, 22.792], [9.617, 1.232, 22.357], [5.656, 6.478, 22.739], [2.428, 10.057, 17.08], [0.36, 4.734, 20.767], [5.458, 1.374, 18.649], [6.465, 9.98, 19.059], [1.231, 9.976, 18.864], [0.412, 2.985, 22.724], [2.978, 2.778, 16.77], [4.683, 3.233, 17.739], [4.358, 4.733, 22.361], [5.655, 9.982, 22.729], [2.908, 6.633, 17.088], [1.696, 6.562, 19.131], [2.894, 1.233, 20.962], [6.728, 2.905, 19.22], [4.358, 8.232, 22.361], [4.246, 5.269, 12.831], [8.841, 8.511, 18.227], [0.234, 1.529, 18.576], [2.89, 4.738, 20.964], [0.411, 6.483, 22.725], [0.596, 8.008, 14.972], [0.364, 1.239, 20.766], [4.36, 1.232, 22.359], [1.648, 9.744, 15.189], [1.415, 1.439, 16.92], [8.142, 1.232, 20.972], [8.129, 6.719, 17.096], [3.213, 2.984, 22.775], [3.213, 6.486, 22.78], [2.062, 0.908, 13.776], [2.953, 3.676, 14.948], [6.385, 1.276, 14.373], [6.15, 0.701, 16.838], [2.906, 5.252, 14.1], [7.147, 6.504, 15.274], [8.513, 8.796, 11.955], [5.763, 7.327, 13.189], [4.159, 2.128, 11.993], [5.745, 7.494, 15.084], [5.921, 0.891, 11.528], [5.733, 9.418, 12.421], [8.344, 3.416, 16.111], [10.484, 2.665, 13.103], [3.64, 0.866, 18.181]]}, "run_times": ["melt and quench of 2 cells with the learned potential PET-MAD, 64 runs (159 atoms): 2,038 to 5,096 s each on 4 vCPUs (AMD EPYC, Intel Xeon).", "r²SCAN relaxation, 122 runs (159 atoms): 91 to 1,051 s each on 16 vCPUs (AMD EPYC, Intel Xeon).", "HSE06 single point, 4 runs (159 atoms): 439 to 852 s each on 16 vCPUs (AMD EPYC, Intel Xeon)."]}